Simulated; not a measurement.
{"formula": "Pb6Sb2AsI3", "space_group": "C2/m", "property": "Mössbauer parameters", "of": {"nucleus": "121Sb"}, "method": {"name": "r²SCAN+rVV10", "program": "dft", "known_error": "In our tests its isomer shifts missed 16 measured ones by 0.5 mm/s on average, and its quadrupole couplings missed 83 measured ones of various elements, three of them Sb's, by 10% in the median."}, "notes": ["The parameters are for atoms at rest. Velocities are for the γ ray of 37.13 keV. The coupling is eQVzz, for the ground level's tabulated quadrupole moment Q of −543 mb (Stone, IAEA, INDC(NDS)-0833, 2021).", "The isomer shift is against InSb, from the density at the nucleus by a straight line that is fitted to the measured shifts of 16 sites. In our tests that line put InSb itself at +0.47 mm/s, and not at zero. How well it ranks similar crystals hasn't been tested.", "Spin–orbit coupling is left out, which can move the gradients at and beside Pb, Sb and I. In our tests it moved some heavy elements' by next to nothing, and Bi's in Bi₂Se₃ by over half."], "caution": "The crystal's structure or ground state is in some doubt; see the notes after the results.", "structure": {"cell": {"a": 7.849, "b": 13.603, "c": 8.205, "beta": 108.65}, "sites": [["Pb", "4i", 0.2488, 0, 0.7917], ["Pb", "8j", 0.2281, 0.1597, 0.2061], ["Sb", "4g", 0, 0.3344, 0], ["As", "2a", 0, 0, 0], ["I", "2d", 0, 0.5, 0.5], ["I", "4h", 0, 0.1732, 0.5]], "relaxed_in": "r²SCAN+rVV10", "starting_structure": "a calculated one from the Alexandria database"}, "values": {"sites": {"Sb": {"isomer_shift_mm_per_s": 0.15, "quadrupole_coupling_mm_per_s": 3.26, "Vzz_1e21_V_per_m2": -7.45, "asymmetry": 0.01, "Vzz_axis": "at 58° to its shortest bond (to Pb)"}}}, "ground_state": {"method": "r²SCAN+rVV10", "program": "dft", "energy_above_hull_meV_per_atom": 3, "magnetic_order": "none"}, "notes_on_the_results": {"notes": ["By Löwdin's projections, Sb's valence shell holds 1.60 s and 3.65 p electrons, of which the p orbital along the axis of Vzz holds 1.27 electrons, and the two across it 1.19 each on average. These counts move charge from anions to cations, so they compare only between sites with like neighbours, and to about 0.03 electron. In our tests an imbalance of under 0.2 electron followed the gradient poorly. In a few test crystals an s electron was worth about −19 mm/s of shift, and a p electron +1.", "The remaining notes are on the crystal's structure and ground state.", "The ground state's bands, in r²SCAN+rVV10, touch or overlap only slightly, and that functional can close a real gap.", "Spin–orbit coupling takes the ground state's density of states at the Fermi level from 0.01 to 0.04 per eV per atom."]}, "run_times": {"this_property": ["r²SCAN+rVV10 single point with electric field gradients, 2 runs (12 atoms): 16 s (240 k-points) and 27 s (8×8×8 k-mesh) on 16 vCPUs (AMD EPYC).", "r²SCAN+rVV10 single point (12 atoms, 240 k-points): 25 s on 16 vCPUs (AMD EPYC).", "Together these used 18 vCPU-minutes."]}}